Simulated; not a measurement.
{"formula": "RbMnCrSe3", "space_group": "P2_1/m", "property": "magnetic ground state among collinear orders", "method": {"name": "r²SCAN+rVV10", "program": "dft", "known_error": "On insulators without a U in our tests, it told rightly whether a magnet has a net moment or is an antiferromagnet in 124 of 135, missed measured ordered moments by 0.4 μB on average, and gave an order to 9 of 22 that really have none. Its competing phases and elements may have used any of our builds. Put on one zero, their energies agreed within 0.13 meV per atom in nine of ten, but about one magnetic run in fifty ended in another state."}, "notes": ["The moments are spins alone, and a site's is that within a sphere whose radius is about 0.4 of its atom's shortest bond.", "A label such as Se1 counts that element's sites, in the structure's order.", "Without a U, the gap in r²SCAN+rVV10 of a compound with moments on an open d shell can be several times too narrow."], "caution": "Some of these results are doubtful; see the notes after them.", "values": {"magnetic_order": "antiferromagnetic", "kind_of_order_is_decided_in_this_method": true, "net_moment_μB_per_formula_unit": 0.0, "site_moments_μB": {"Mn": [3.96, -3.96], "Cr": [2.9, -2.9], "Se1": [0.08, -0.08], "Se2": [0.16, -0.16], "Se3": [0.05, -0.05]}, "list_of_orders": [{"order": "the ground state's order (spins opposed in all of the Mn–Mn pairs at 3.00 Å, all of the Cr–Mn pairs at 3.27 Å, none of the Cr–Cr pairs at 3.64 Å and none of the Cr–Mn pairs at 7.21 Å)", "energy_meV_per_magnetic_atom": -159}, {"order": "spins opposed in all of the Mn–Mn pairs at 3.00 Å, all of the Cr–Mn pairs at 3.27 Å, none of the Cr–Cr pairs at 3.64 Å and all of the Cr–Mn pairs at 7.21 Å", "energy_meV_per_magnetic_atom": -158}, {"order": "spins opposed in all of the Mn–Mn pairs at 3.00 Å, all of the Cr–Mn pairs at 3.27 Å, all of the Cr–Cr pairs at 3.64 Å and none of the Cr–Mn pairs at 7.21 Å", "energy_meV_per_magnetic_atom": -138}, {"order": "Cr opposed to Mn (spins opposed in none of the Mn–Mn pairs at 3.00 Å, all of the Cr–Mn pairs at 3.27 Å, none of the Cr–Cr pairs at 3.64 Å and all of the Cr–Mn pairs at 7.21 Å)", "energy_meV_per_magnetic_atom": -54}, {"order": "parallel spins", "energy_meV_per_magnetic_atom": 0}]}, "structure": {"cell": {"a": 8.621, "b": 3.87, "c": 9.817, "beta": 113.29}, "sites": [["Rb", "2e", 0.2345, 0.25, 0.2526], ["Mn", "2e", 0.0788, 0.25, 0.6129], ["Cr", "2e", 0.6733, 0.25, 0.1406], ["Se", "2e", 0.1295, 0.25, 0.8732], ["Se", "2e", 0.5229, 0.25, 0.8651], ["Se", "2e", 0.77, 0.25, 0.4412]], "relaxed_in": "r²SCAN+rVV10", "starting_structure": "a calculated one from the Alexandria database"}, "ground_state": {"method": "r²SCAN+rVV10", "program": "dft", "energy_above_hull_meV_per_atom": 31}, "notes_on_the_results": {"notes": ["By their coarse meshes of k-points, the list's energies can be several meV off.", "Spins are opposed in all of the Mn–Mn pairs at 2.85 Å and in all of the Cr–Mn pairs at 3.17 Å.", "This is the lowest state found from 26 collinear starts. The list's distances and energies, per Mn or Cr atom, are from rougher runs with fewer k-points, on the structure relaxed from parallel spins. With the two compared states relaxed and with the full k-points, this state lies 194 meV per Mn or Cr atom below parallel spins. The list leaves out further states, from −138 up."]}}